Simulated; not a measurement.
{"film": "amorphous In–Ga oxide (In:Ga = 2:1)", "defect": "two H in an oxygen vacancy", "method": "Plane-wave PAW DFT in VASP 6.6.1, with the potentials In_d, Ga_d_GW, Zn, O and H, at 450 eV, in a periodic amorphous cell of about 72 metal atoms, made self-consistent at the one k-point (¼, ¼, ¼). Each run begins with a rough one in PBEsol, which in a charged cell gives a BRMIX warning, as it starts from neutral atoms. Every run is a single point at a structure that r²SCAN relaxed in our DFT code, in a cell that a learned potential had quenched. A defect's structure is a minimum from a search about one site. It needn't be the lowest there, nor its charge the stable one. The cell has one defect for about 100 O, and a uniform background cancels any charge. Its O are matched to the perfect film's by the least movement, which also names any vacant site, and a distance from the defect is from the nearest of that site and its H. r²SCAN and LAK are meta-GGAs, and HSE06 is a screened hybrid. A quadrupole coupling, as NMR sees it, is C_Q = eQV_zz/h, where V_zz is the largest principal value in size of the electric field gradient at the nucleus, with the atoms at rest and no spin. η is that tensor's asymmetry, from 0 to 1, and near 1 the sign of C_Q means little. Q is 2.85783 for ²H, −25.58 for ¹⁷O, 772 for ¹¹⁵In, 107 for ⁷¹Ga and 122 for ⁶⁷Zn, in mb (Pyykkö, Mol. Phys. 116, 1328, 2018), the last good to 8%. The cores are frozen, so their polarisation is left out. The atoms described are any H, any hydroxyl's O, the nearest metal to any H on metal and, where electrons are trapped, the nearby metal or pair of metals whose spheres gain most s electrons in r²SCAN. Beside an H, those must also match the metals that hold the electrons in our DFT code. If that leaves no O or no metal, the most changed one is added, which is that within 4 Å whose 1s level the defect moves most, up or down. In, Ga and Zn count as bonded to O within 2.65, 2.35 and 2.5 Å, and to H within 2.45, 2.2 and 2.25, and H to O within 1.3.", "film's_making": "The film is modelled by 8 cubic, periodic and stoichiometric cells of 180 atoms, with no surface and no hydrogen of their own. A learned potential cooled each from a melt, at 10 K/ps from 1,900 to 700 K, at no pressure. r²SCAN relaxed the cells to zero pressure, though a cube keeps a shear stress of about 1 GPa, and aged them: it put a vacancy (neutral, and +2) or a proton at each O, or a hydride beside each metal atom, relaxed, undid that and relaxed again, and kept any form that was over 0.04 eV lower with no O–O or metal–metal bond. A wider search can still find lower ones. A sputtered or ALD film isn't made so, and its structure may differ.", "known_errors": "Against PySCF's r²SCAN with all electrons in 11 small molecules, the gradients at In, Ga and Zn were on average 10 to 12% too small with the usual potentials, and 2 to 4% with semicore ones, which free the next s and p shells. With either they were about 4% too small at O, and 3% too large at H. In four cells of amorphous InGaZnO₄, semicore potentials raised In's by 10%, Ga's by 9% and Zn's by 4%. No value here is corrected for that. In five defects' cells with the usual potentials, a cutoff of 600 eV or four k-points moved an element's in r²SCAN by under 1% on average. No larger cell was tried, and no second code has repeated a film.", "lab_check": "Against seven measured couplings of Zn, Ga and O in crystalline oxides and hydroxides, r²SCAN's median miss was 20%, which misses our bar of 15%, LAK's 20% and HSE06's 18%. r²SCAN's were 20 to 26% too small at three Ga, 43% at the one Zn, and up to 17% too large at three O. With semicore potentials, which we tried afterwards, its median miss was 18%. We found none at In or H, or in a film.", "series": "Quadrupole couplings: pairs of H in oxygen vacancies in amorphous In–Ga oxide (In:Ga = 2:1)", "cell": {"name": "cell 4, site 80", "atoms_with_no_defect": "In48 Ga24 O108", "side_Å": 13.19, "film's_density_g/cm³": 6.44}, "charge": "+2", "hydrogen_is": "one H on metal and a hydroxyl", "metals_about_the_vacant_site_in_the_perfect_film": "In2Ga", "atoms_within_4_Å_of_the_defect_or_described_below,_by_their_numbers_in_this_cell,_xyz_in_Å": "the vacant site: -0.20 -0.11 0.04; H 179: 0.00 0.00 0.00; H 180: 0.64 -2.09 -1.61; O 81: 1.26 -2.72 -2.01; Ga 65: -0.04 1.51 -0.86; In 17: 1.60 -1.03 0.86; In 33: -1.91 0.12 1.35; O 83: 0.46 -2.79 0.64; Ga 51: 1.99 -3.85 -0.29; O 101: -1.72 1.97 -0.08; In 16: 2.43 -1.50 -3.44; In 37: -0.44 -4.42 -2.52; O 112: 2.64 0.00 -0.74; O 143: -2.77 -1.17 0.05; O 160: 1.14 2.55 0.16; O 147: 0.61 -0.88 -4.31; O 129: 0.14 1.33 -2.65; O 163: -2.01 -3.41 -1.42; O 107: 2.12 0.77 1.98; O 121: -0.84 1.06 2.85; O 132: 3.19 -2.40 0.24; O 154: 0.73 -5.20 -0.90; O 78: -1.66 -1.78 2.48; O 109: -1.36 -3.28 -4.05; In 14: -1.92 -2.96 0.69; In 18: 0.79 2.32 2.59; In 7: 3.19 1.76 0.22; O 86: 4.21 -2.16 -2.52; O 142: 1.26 -5.06 -3.70; O 165: -2.68 0.37 -2.66; Ga 67: -0.53 -2.06 -5.15; In 23: -3.10 -1.61 -1.93; O 177: 3.41 -4.83 -1.07", "nuclei": [{"nucleus": "²H of atom 179", "is": "an H on metal", "neighbours_(and_how_many_O_each_metal_has)": "Ga at 1.74 Å (3 O), In at 2.08 Å (5 O), In at 2.34 Å (5 O); nearest O at 2.61 and 2.75 Å", "C_Q_MHz": {"r²SCAN": 0.045, "LAK": 0.047, "HSE06": 0.047}, "η": {"r²SCAN": 0.48, "LAK": 0.49, "HSE06": 0.47}}, {"nucleus": "²H of atom 180", "is": "a hydroxyl's H", "neighbours_(and_how_many_O_each_metal_has)": "nearest O at 0.967 and 2.36 Å; its O has Ga at 2.18 Å (6 O), In at 2.22 Å (5 O), In at 2.45 Å (6 O)", "C_Q_MHz": {"r²SCAN": 0.302, "LAK": 0.303, "HSE06": 0.304}, "η": {"r²SCAN": 0.01, "LAK": 0.01, "HSE06": 0.01}}, {"nucleus": "¹⁷O of atom 81", "is": "a hydroxyl's O", "neighbours_(and_how_many_O_each_metal_has)": "Ga at 2.18 Å (6 O), In at 2.22 Å (5 O), In at 2.45 Å (6 O); H at 0.967 Å", "from_the_defect_Å": 0.97, "in_the_perfect_film": "Ga at 1.92 Å (5 O), In at 2.09 Å (5 O), In at 2.18 Å (6 O)", "moved_from_there_Å": 0.22, "in_the_perfect_film_in_r²SCAN": {"C_Q_MHz": 4.81, "η": 0.53}, "C_Q_MHz": {"r²SCAN": -6.54, "LAK": -6.89, "HSE06": -6.47}, "η": {"r²SCAN": 0.49, "LAK": 0.43, "HSE06": 0.52}}, {"nucleus": "⁷¹Ga of atom 65", "is": "the nearest metal to an H on metal", "neighbours": "O at 1.80, 1.88 and 1.91 Å; H at 1.74 Å; nearest metal In at 3.21 Å", "from_the_defect_Å": 1.74, "in_the_perfect_film": "O at 1.82, 1.85, 1.91 and 1.92 Å; nearest metal In at 3.16 Å", "moved_from_there_Å": 0.06, "in_the_perfect_film_in_r²SCAN": {"C_Q_MHz": -17.8, "η": 0.66}, "C_Q_MHz": {"r²SCAN": -22.4, "LAK": -22.6, "HSE06": -23.8}, "η": {"r²SCAN": 0.71, "LAK": 0.71, "HSE06": 0.73}}], "other_atoms_within_4_Å": {"columns": "the atom (and its neighbours), its distance from the defect in Å, C_Q in MHz in the perfect film in r²SCAN, the same here in r²SCAN, LAK and HSE06, and η here in r²SCAN", "rows": ["In 17 (5 O and 1 H, was 6 O) 2.08 228 -203 -201 -215 0.22", "In 33 (5 O and 1 H, was 6 O) 2.17 258 -328 -329 -347 0.32", "O 83 (In3Ga) 2.36 1.99 2.18 2.05 2.27 0.86", "Ga 51 (6 O, was 5 O) 2.58 13.0 24.4 24.9 25.1 0.16", "O 101 (In3Ga) 2.58 -2.05 -2.22 -2.14 -2.29 0.56", "In 16 (5 O) 2.63 391 279 275 295 0.67", "In 37 (6 O) 2.72 -213 275 274 288 0.52", "O 112 (In3) 2.74 2.62 2.62 2.38 2.78 0.49", "O 143 (In3) 2.78 2.11 3.62 3.19 3.92 0.88", "O 160 (In3Ga) 2.80 -2.27 -2.89 -2.87 -2.91 0.71", "O 147 (In2Ga) 2.96 4.71 4.78 4.30 5.10 0.79", "O 129 (In2Ga) 2.97 -6.05 -6.29 -5.96 -6.55 0.73", "O 163 (In4) 2.97 -1.70 -1.80 -1.68 -1.90 0.67", "O 107 (In3Ga) 3.00 -3.22 -3.19 -3.04 -3.32 0.53", "O 121 (In3) 3.11 2.26 3.34 3.09 3.51 0.30", "O 132 (In3Ga) 3.16 -2.15 2.09 -2.06 2.14 0.98", "O 154 (In2Ga, was In2Ga2) 3.19 2.71 3.67 3.45 3.85 0.25", "O 78 (In2Ga) 3.29 -5.05 -4.73 -4.41 -4.95 0.80", "O 109 (InGa2) 3.38 4.55 4.25 3.94 4.49 0.53", "In 14 (6 O) 3.40 308 310 308 326 0.94", "In 18 (5 O) 3.57 -190 -176 -172 -186 0.48", "In 7 (5 O) 3.65 278 322 318 337 0.18", "O 86 (In2Ga) 3.68 5.51 5.81 5.39 6.06 0.50", "O 142 (In2Ga, was In3Ga) 3.68 -3.02 4.28 4.00 4.53 0.53", "O 165 (In4) 3.70 2.65 2.69 2.54 2.78 0.68", "Ga 67 (4 O) 3.73 13.9 13.2 13.1 13.6 0.53", "In 23 (5 O) 3.79 -339 355 348 374 0.95", "O 177 (InGa2) 3.93 6.28 6.17 5.81 6.40 0.49"]}, "run_times": ["r²SCAN ground state, with core levels and field gradients, in VASP, 2 runs (180 to 181 atoms): 489 to 1,107 s each on 16 vCPUs (AMD EPYC).", "LAK ground state, with core levels and field gradients, in VASP (181 atoms): 908 s on 16 vCPUs (Intel Xeon).", "HSE06 ground state, with core levels and field gradients, in VASP (181 atoms): 2,861 s on 16 vCPUs (AMD EPYC)."]}